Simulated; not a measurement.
{"material": "amorphous Sc₀.₉Ta₀.₁O₁.₆ on GaN", "family": "amorphous insulators on GaN and silicon carbide", "design": {"channel": "GaN", "host": "Sc", "guest": "Ta", "share": 0.1, "nitrogen": 0}, "what": "one periodic stack of amorphous Sc₀.₉Ta₀.₁O₁.₆ and GaN(0001), with two interfaces", "formula": "Ga120Sc38Ta4H18N120O76", "method": "Quenched from the melt with the learned potential PET-MAD, and partly relaxed in r²SCAN with the channel's inner planes held. The barriers use this stack's line-up, HSE06 edges for the channel, and dielectric-dependent PBE0 edges for the vibrating glass. The channel is two mirrored halves, whose backs are capped with hydrogen and face each other across a gap.", "check_against_measurements": {"summary": "Barriers for holes were compared with 18 photoemission values from three groups, mostly of simple oxides on GaN. A change of insulator within one group's values was 0.63 eV off, against 1.03 eV for predicting no change, but among the metal oxides alone it was hardly better than predicting no change. Barriers for electrons failed the same check (1.6 eV off, no better than no change), and oxynitrides, the interface's own dipole and the other properties are unchecked.", "properties": {"barrier for holes": {"bar": "missed, with an error in a change of 0.63 eV, where 0.5 was allowed and predicting no change gives 1.03", "least_change_taken_as_resolved": "0.65 eV"}}, "failed": {"barrier for electrons": "an error in a change of 1.63 eV, against a bar of 0.50 and 1.60 for predicting no change"}}, "known_limit": "Against 12 measured cases on GaN and SiC, ten of this method's conduction edges were within about 0.8 eV, as often high as low. MgO's was about 3 eV too low, and that of an oxide of Al and Ti 1.5 eV too high. So a change in the barrier for electrons between insulators was no better than predicting none.", "caveats": ["By our own rule, a cell is partly crystallised if its cations' strongest Bragg peak is over half a perfect crystal's. Glassy ones have 0.15 to 0.4 of it, and some lie between.", "The hybrid's gaps of these glasses can miss those of real films by about 2 eV either way. Silica's is 9.9 eV against a measured 8.9 (Afanas'ev and Stesmans, 2000), and MgO's barriers on GaN are 2.3 eV for holes and 0.1 for electrons, against a measured 1.2 and 2.8 (Supardan and colleagues, 2019)."], "quench_ps": 13.8, "partly_crystallised": false, "strongest_bragg_peak_of_the_cations": 0.338, "barriers_ev": {"electrons": 1.825, "holes": 0.773}, "r2scan_gap_at_one_k_point_ev": 2.426, "largest_force_left_ev_angstrom": 0.062, "structure_from_learned_potential": {"lattice_angstrom": [[9.567, 5.524, 0.0], [-9.567, 5.524, 0.0], [0.0, 0.0, 46.683]], "sites_fractional": [["Ga", 0.9974, 0.4968, 0.6031], ["Ga", 0.1645, 0.8273, 0.6023], ["Ga", 0.0006, 0.9988, 0.6021], ["Ga", 0.167, 0.335, 0.5996], ["Ga", 0.3341, 0.6657, 0.5993], ["Ga", 0.3315, 0.1654, 0.5933], ["Ga", 0.5001, 0.5008, 0.6002], ["Ga", 0.6662, 0.8335, 0.5995], ["Ga", 0.4978, 0.0002, 0.603], ["Ga", 0.6683, 0.3313, 0.6014], ["Ga", 0.8407, 0.6717, 0.6025], ["Ga", 0.8345, 0.1659, 0.6025], ["N", 0.163, 0.6616, 0.5875], ["N", 0.3318, 0.9974, 0.5878], ["N", 0.1655, 0.1666, 0.5864], ["N", 0.3345, 0.4987, 0.586], ["N", 0.4998, 0.8364, 0.587], ["N", 0.5013, 0.3326, 0.5876], ["N", 0.6696, 0.6665, 0.5874], ["N", 0.8358, 0.0009, 0.5876], ["N", 0.666, 0.1632, 0.5879], ["N", 0.8327, 0.501, 0.5883], ["N", 0.004, 0.8357, 0.5873], ["N", 0.9981, 0.3321, 0.5876], ["Ga", 0.1653, 0.6653, 0.5457], ["Ga", 0.3332, 0.9972, 0.545], ["Ga", 0.1644, 0.1663, 0.5444], ["Ga", 0.3335, 0.5, 0.5448], ["Ga", 0.5002, 0.8341, 0.5454], ["Ga", 0.5023, 0.3352, 0.5447], ["Ga", 0.668, 0.6671, 0.5456], ["Ga", 0.834, 0.0007, 0.5457], ["Ga", 0.6668, 0.1656, 0.546], ["Ga", 0.834, 0.5009, 0.5461], ["Ga", 0.0004, 0.8336, 0.5458], ["Ga", 0.9989, 0.3334, 0.5457], ["N", 0.0, 0.5, 0.5317], ["N", 0.1667, 0.8333, 0.5317], ["N", 0.0, 0.0, 0.5317], ["N", 0.1667, 0.3333, 0.5317], ["N", 0.3333, 0.6667, 0.5317], ["N", 0.3333, 0.1667, 0.5317], ["N", 0.5, 0.5, 0.5317], ["N", 0.6667, 0.8333, 0.5317], ["N", 0.5, 0.0, 0.5317], ["N", 0.6667, 0.3333, 0.5317], ["N", 0.8333, 0.6667, 0.5317], ["N", 0.8333, 0.1667, 0.5317], ["Ga", 0.0, 0.5, 0.4898], ["Ga", 0.1667, 0.8333, 0.4898], ["Ga", 0.0, 0.0, 0.4898], ["Ga", 0.1667, 0.3333, 0.4898], ["Ga", 0.3333, 0.6667, 0.4898], ["Ga", 0.3333, 0.1667, 0.4898], ["Ga", 0.5, 0.5, 0.4898], ["Ga", 0.6667, 0.8333, 0.4898], ["Ga", 0.5, 0.0, 0.4898], ["Ga", 0.6667, 0.3333, 0.4898], ["Ga", 0.8333, 0.6667, 0.4898], ["Ga", 0.8333, 0.1667, 0.4898], ["N", 0.1667, 0.6667, 0.476], ["N", 0.3333, 1.0, 0.476], ["N", 0.1667, 0.1667, 0.476], ["N", 0.3333, 0.5, 0.476], ["N", 0.5, 0.8333, 0.476], ["N", 0.5, 0.3333, 0.476], ["N", 0.6667, 0.6667, 0.476], ["N", 0.8333, 1.0, 0.476], ["N", 0.6667, 0.1667, 0.476], ["N", 0.8333, 0.5, 0.476], ["N", 0.0, 0.8333, 0.476], ["N", 1.0, 0.3333, 0.476], ["Ga", 0.1667, 0.6667, 0.4341], ["Ga", 0.3333, 1.0, 0.4341], ["Ga", 0.1667, 0.1667, 0.4341], ["Ga", 0.3333, 0.5, 0.4341], ["Ga", 0.5, 0.8333, 0.4341], ["Ga", 0.5, 0.3333, 0.4341], ["Ga", 0.6667, 0.6667, 0.4341], ["Ga", 0.8333, 1.0, 0.4341], ["Ga", 0.6667, 0.1667, 0.4341], ["Ga", 0.8333, 0.5, 0.4341], ["Ga", 0.0, 0.8333, 0.4341], ["Ga", 1.0, 0.3333, 0.4341], ["N", 0.0, 0.5, 0.4204], ["N", 0.1667, 0.8333, 0.4204], ["N", 0.0, 0.0, 0.4204], ["N", 0.1667, 0.3333, 0.4204], ["N", 0.3333, 0.6667, 0.4204], ["N", 0.3333, 0.1667, 0.4204], ["N", 0.5, 0.5, 0.4204], ["N", 0.6667, 0.8333, 0.4204], ["N", 0.5, 0.0, 0.4204], ["N", 0.6667, 0.3333, 0.4204], ["N", 0.8333, 0.6667, 0.4204], ["N", 0.8333, 0.1667, 0.4204], ["Ga", 0.0, 0.5, 0.3785], ["Ga", 0.1667, 0.8333, 0.3785], ["Ga", 0.0, 0.0, 0.3785], ["Ga", 0.1667, 0.3333, 0.3785], ["Ga", 0.3333, 0.6667, 0.3785], ["Ga", 0.3333, 0.1667, 0.3785], ["Ga", 0.5, 0.5, 0.3785], ["Ga", 0.6667, 0.8333, 0.3785], ["Ga", 0.5, 0.0, 0.3785], ["Ga", 0.6667, 0.3333, 0.3785], ["Ga", 0.8333, 0.6667, 0.3785], ["Ga", 0.8333, 0.1667, 0.3785], ["N", 0.1667, 0.6667, 0.3648], ["N", 0.3333, 1.0, 0.3648], ["N", 0.1667, 0.1667, 0.3648], ["N", 0.3333, 0.5, 0.3648], ["N", 0.5, 0.8333, 0.3648], ["N", 0.5, 0.3333, 0.3648], ["N", 0.6667, 0.6667, 0.3648], ["N", 0.8333, 1.0, 0.3648], ["N", 0.6667, 0.1667, 0.3648], ["N", 0.8333, 0.5, 0.3648], ["N", 0.0, 0.8333, 0.3648], ["N", 1.0, 0.3333, 0.3648], ["H", 0.3333, 1.0, 0.3429], ["H", 0.1667, 0.1667, 0.3429], ["H", 0.3333, 0.5, 0.3429], ["H", 0.5, 0.8333, 0.3429], ["H", 0.6667, 0.6667, 0.3429], ["H", 0.6667, 0.1667, 0.3429], ["H", 0.8333, 0.5, 0.3429], ["H", 0.0, 0.8333, 0.3429], ["H", 1.0, 0.3333, 0.3429], ["Ga", 0.0049, 0.5042, 0.9977], ["Ga", 0.1673, 0.8342, 0.9984], ["Ga", 0.0002, 0.0025, 0.9998], ["Ga", 0.1677, 0.3362, 0.007], ["Ga", 0.3368, 0.6742, 0.9993], ["Ga", 0.334, 0.1666, 0.0001], ["Ga", 0.5054, 0.506, 0.001], ["Ga", 0.6711, 0.8387, 0.0003], ["Ga", 0.5025, 0.0035, 0.9993], ["Ga", 0.6696, 0.3376, 0.0016], ["Ga", 0.8376, 0.6697, 0.9974], ["Ga", 0.8341, 0.1666, 0.0001], ["N", 0.1691, 0.6703, 0.0136], ["N", 0.3341, 0.0003, 0.0133], ["N", 0.168, 0.1685, 0.0139], ["N", 0.3356, 0.5048, 0.0133], ["N", 0.5043, 0.838, 0.0138], ["N", 0.4995, 0.3354, 0.0142], ["N", 0.6725, 0.6721, 0.0137], ["N", 0.8359, 0.0029, 0.0145], ["N", 0.6688, 0.169, 0.014], ["N", 0.8389, 0.5049, 0.0129], ["N", 0.0023, 0.8368, 0.0128], ["N", 0.9998, 0.3349, 0.0137], ["Ga", 0.1669, 0.6674, 0.0551], ["Ga", 0.3333, 0.9991, 0.0552], ["Ga", 0.1667, 0.165, 0.0563], ["Ga", 0.3355, 0.5027, 0.0562], ["Ga", 0.5009, 0.8344, 0.0554], ["Ga", 0.4999, 0.3333, 0.0558], ["Ga", 0.6688, 0.6682, 0.0553], ["Ga", 0.8335, 0.0001, 0.0558], ["Ga", 0.6665, 0.1664, 0.0556], ["Ga", 0.8348, 0.5016, 0.0549], ["Ga", 0.0002, 0.8331, 0.0548], ["Ga", 0.9979, 0.3337, 0.0561], ["N", 0.0, 0.5, 0.0693], ["N", 0.1667, 0.8333, 0.0693], ["N", 0.0, 0.0, 0.0693], ["N", 0.1667, 0.3333, 0.0693], ["N", 0.3333, 0.6667, 0.0693], ["N", 0.3333, 0.1667, 0.0693], ["N", 0.5, 0.5, 0.0693], ["N", 0.6667, 0.8333, 0.0693], ["N", 0.5, 0.0, 0.0693], ["N", 0.6667, 0.3333, 0.0693], ["N", 0.8333, 0.6667, 0.0693], ["N", 0.8333, 0.1667, 0.0693], ["Ga", 0.0, 0.5, 0.1113], ["Ga", 0.1667, 0.8333, 0.1113], ["Ga", 0.0, 0.0, 0.1113], ["Ga", 0.1667, 0.3333, 0.1113], ["Ga", 0.3333, 0.6667, 0.1113], ["Ga", 0.3333, 0.1667, 0.1113], ["Ga", 0.5, 0.5, 0.1113], ["Ga", 0.6667, 0.8333, 0.1113], ["Ga", 0.5, 0.0, 0.1113], ["Ga", 0.6667, 0.3333, 0.1113], ["Ga", 0.8333, 0.6667, 0.1113], ["Ga", 0.8333, 0.1667, 0.1113], ["N", 0.1667, 0.6667, 0.125], ["N", 0.3333, 1.0, 0.125], ["N", 0.1667, 0.1667, 0.125], ["N", 0.3333, 0.5, 0.125], ["N", 0.5, 0.8333, 0.125], ["N", 0.5, 0.3333, 0.125], ["N", 0.6667, 0.6667, 0.125], ["N", 0.8333, 1.0, 0.125], ["N", 0.6667, 0.1667, 0.125], ["N", 0.8333, 0.5, 0.125], ["N", 0.0, 0.8333, 0.125], ["N", 1.0, 0.3333, 0.125], ["Ga", 0.1667, 0.6667, 0.1669], ["Ga", 0.3333, 1.0, 0.1669], ["Ga", 0.1667, 0.1667, 0.1669], ["Ga", 0.3333, 0.5, 0.1669], ["Ga", 0.5, 0.8333, 0.1669], ["Ga", 0.5, 0.3333, 0.1669], ["Ga", 0.6667, 0.6667, 0.1669], ["Ga", 0.8333, 1.0, 0.1669], ["Ga", 0.6667, 0.1667, 0.1669], ["Ga", 0.8333, 0.5, 0.1669], ["Ga", 0.0, 0.8333, 0.1669], ["Ga", 1.0, 0.3333, 0.1669], ["N", 0.0, 0.5, 0.1806], ["N", 0.1667, 0.8333, 0.1806], ["N", 0.0, 0.0, 0.1806], ["N", 0.1667, 0.3333, 0.1806], ["N", 0.3333, 0.6667, 0.1806], ["N", 0.3333, 0.1667, 0.1806], ["N", 0.5, 0.5, 0.1806], ["N", 0.6667, 0.8333, 0.1806], ["N", 0.5, 0.0, 0.1806], ["N", 0.6667, 0.3333, 0.1806], ["N", 0.8333, 0.6667, 0.1806], ["N", 0.8333, 0.1667, 0.1806], ["Ga", 0.0, 0.5, 0.2225], ["Ga", 0.1667, 0.8333, 0.2225], ["Ga", 0.0, 0.0, 0.2225], ["Ga", 0.1667, 0.3333, 0.2225], ["Ga", 0.3333, 0.6667, 0.2225], ["Ga", 0.3333, 0.1667, 0.2225], ["Ga", 0.5, 0.5, 0.2225], ["Ga", 0.6667, 0.8333, 0.2225], ["Ga", 0.5, 0.0, 0.2225], ["Ga", 0.6667, 0.3333, 0.2225], ["Ga", 0.8333, 0.6667, 0.2225], ["Ga", 0.8333, 0.1667, 0.2225], ["N", 0.1667, 0.6667, 0.2362], ["N", 0.3333, 1.0, 0.2362], ["N", 0.1667, 0.1667, 0.2362], ["N", 0.3333, 0.5, 0.2362], ["N", 0.5, 0.8333, 0.2362], ["N", 0.5, 0.3333, 0.2362], ["N", 0.6667, 0.6667, 0.2362], ["N", 0.8333, 1.0, 0.2362], ["N", 0.6667, 0.1667, 0.2362], ["N", 0.8333, 0.5, 0.2362], ["N", 0.0, 0.8333, 0.2362], ["N", 1.0, 0.3333, 0.2362], ["H", 0.3333, 1.0, 0.2581], ["H", 0.1667, 0.1667, 0.2581], ["H", 0.3333, 0.5, 0.2581], ["H", 0.5, 0.8333, 0.2581], ["H", 0.6667, 0.6667, 0.2581], ["H", 0.6667, 0.1667, 0.2581], ["H", 0.8333, 0.5, 0.2581], ["H", 0.0, 0.8333, 0.2581], ["H", 1.0, 0.3333, 0.2581], ["O", 0.1733, 0.3337, 0.6387], ["O", 0.4833, 0.9922, 0.643], ["O", 0.7539, 0.5115, 0.8623], ["Sc", 0.7108, 0.1484, 0.783], ["O", 0.7666, 0.3272, 0.9038], ["Sc", 0.1861, 0.6301, 0.9347], ["O", 0.8434, 0.6847, 0.9578], ["O", 0.2595, 0.3774, 0.8619], ["Sc", 0.5104, 0.8471, 0.9344], ["O", 0.9401, 0.2948, 0.6922], ["O", 0.657, 0.3304, 0.9624], ["O", 0.491, 0.8725, 0.6896], ["Sc", 0.4947, 0.3341, 0.9438], ["O", 0.8238, 0.1516, 0.9608], ["Sc", 0.0629, 0.8814, 0.6676], ["O", 0.5137, 0.9902, 0.8025], ["Sc", 0.6837, 0.6165, 0.8369], ["O", 0.3487, 0.8407, 0.9124], ["Sc", 0.3547, 0.5239, 0.7661], ["O", 0.4344, 0.4216, 0.7439], ["Sc", 0.9147, 0.927, 0.7234], ["O", 0.3212, 0.9668, 0.8443], ["O", 0.0458, 0.6639, 0.9036], ["O", 0.6677, 0.1525, 0.6878], ["O", 0.028, 0.0199, 0.6409], ["O", 0.3552, 0.7006, 0.9607], ["O", 0.2712, 0.877, 0.7632], ["Sc", 0.2841, 0.2674, 0.8295], ["O", 0.5039, 0.5102, 0.6397], ["O", 0.5364, 0.4498, 0.9065], ["O", 0.16, 0.4099, 0.753], ["O", 0.9575, 0.4625, 0.6421], ["Ta", 0.4801, 0.1214, 0.8292], ["O", 0.6375, 0.5443, 0.7969], ["Sc", 0.7885, 0.1309, 0.7206], ["Sc", 0.1058, 0.3435, 0.8883], ["Sc", 0.8943, 0.0006, 0.8229], ["O", 0.8268, 0.2757, 0.7508], ["O", 0.5246, 0.5151, 0.962], ["O", 0.0094, 0.8871, 0.7599], ["Sc", 0.0379, 0.1831, 0.6658], ["O", 0.164, 0.8382, 0.9586], ["Sc", 0.7842, 0.1554, 0.8778], ["O", 0.1996, 0.1622, 0.7559], ["O", 0.9079, 0.6221, 0.7598], ["O", 0.8557, 0.7046, 0.6417], ["Sc", 0.5809, 0.7807, 0.7165], ["Sc", 0.4253, 0.5375, 0.892], ["O", 0.3304, 0.1656, 0.9607], ["Sc", 0.1858, 0.0204, 0.7817], ["Ta", 0.8107, 0.3381, 0.6662], ["Sc", 0.1228, 0.45, 0.7125], ["O", 0.2117, 0.3372, 0.6924], ["O", 0.0495, 0.5785, 0.7209], ["Sc", 0.677, 0.19, 0.9383], ["Sc", 0.0111, 0.8101, 0.9288], ["O", 0.5698, 0.6117, 0.6941], ["O", 0.4305, 0.2337, 0.6974], ["Sc", 0.3278, 0.0052, 0.9342], ["Sc", 0.5393, 0.3571, 0.7791], ["O", 0.2562, 0.912, 0.6922], ["Sc", 0.0749, 0.7608, 0.7342], ["Sc", 0.2509, 0.2105, 0.7151], ["O", 0.5119, 0.6141, 0.8518], ["Sc", 0.676, 0.6725, 0.6566], ["Ta", 0.8602, 0.0211, 0.934], ["Sc", 0.8494, 0.455, 0.7357], ["O", 0.6024, 0.9902, 0.7509], ["O", 0.4971, 0.1837, 0.9162], ["Ta", 0.4266, 0.8549, 0.7713], ["O", 0.6815, 0.8499, 0.9598], ["O", 0.4532, 0.2681, 0.8491], ["O", 0.6184, 0.1631, 0.8577], ["O", 0.4204, 0.7147, 0.7443], ["O", 0.7631, 0.9511, 0.697], ["O", 0.8721, 0.1286, 0.7959], ["Sc", 0.3296, 0.4964, 0.6617], ["O", 0.0403, 0.5076, 0.9601], ["O", 0.0848, 0.0598, 0.6938], ["O", 0.3717, 0.1721, 0.7995], ["O", 0.8345, 0.1603, 0.6429], ["O", 0.7294, 0.7812, 0.744], ["O", 0.6471, 0.3856, 0.7445], ["O", 0.9586, 0.3547, 0.8673], ["O", 0.5426, 0.7098, 0.9124], ["O", 0.6643, 0.8313, 0.6393], ["O", 0.1668, 0.8151, 0.6412], ["O", 0.9599, 0.7867, 0.7035], ["Sc", 0.9064, 0.4924, 0.8816], ["O", 0.3355, 0.6553, 0.6379], ["Sc", 0.8084, 0.7162, 0.775], ["Sc", 0.4512, 0.0666, 0.6835], ["O", 0.634, 0.2608, 0.8007], ["O", 0.8484, 0.8563, 0.9166], ["O", 0.5062, 0.0119, 0.9592], ["O", 0.2697, 0.5973, 0.6894], ["O", 0.9908, 0.0222, 0.9608], ["Sc", 0.6734, 0.68, 0.9377], ["Sc", 0.3007, 0.7686, 0.6681], ["Sc", 0.5911, 0.3209, 0.8825], ["O", 0.9441, 0.1129, 0.7383], ["O", 0.3065, 0.4194, 0.8041], ["O", 0.6661, 0.3067, 0.6404], ["O", 0.1759, 0.944, 0.9053], ["O", 0.8257, 0.0346, 0.8565], ["O", 0.9691, 0.1635, 0.908], ["Sc", 0.656, 0.9814, 0.6624], ["O", 0.3778, 0.6987, 0.7964], ["O", 0.7696, 0.441, 0.6933], ["Sc", 0.3329, 0.5862, 0.8336], ["O", 0.8247, 0.7945, 0.8165], ["Sc", 0.567, 0.4303, 0.7118], ["Sc", 0.2356, 0.8196, 0.8776], ["Sc", 0.0548, 0.2167, 0.7714], ["O", 0.243, 0.6624, 0.8574], ["O", 0.2356, 0.4996, 0.912], ["O", 0.1035, 0.1056, 0.8114], ["O", 0.6913, 0.0284, 0.9148]]}, "structure_after_r2scan": {"lattice_angstrom": [[9.567, 5.524, 0.0], [-9.567, 5.524, 0.0], [0.0, 0.0, 46.683]], "sites_fractional": [["Ga", 0.9953, 0.4956, 0.6025], ["Ga", 0.1615, 0.8258, 0.6029], ["Ga", 0.0014, 0.9976, 0.6032], ["Ga", 0.1654, 0.334, 0.5996], ["Ga", 0.3333, 0.6663, 0.5987], ["Ga", 0.3305, 0.1642, 0.5936], ["Ga", 0.4974, 0.5009, 0.6006], ["Ga", 0.667, 0.8333, 0.5991], ["Ga", 0.4994, 0.9973, 0.6022], ["Ga", 0.6659, 0.3283, 0.6031], ["Ga", 0.8346, 0.6661, 0.6023], ["Ga", 0.8351, 0.1654, 0.603], ["N", 0.1611, 0.6614, 0.5874], ["N", 0.3313, 0.9962, 0.588], ["N", 0.1647, 0.1657, 0.5866], ["N", 0.3322, 0.4979, 0.5859], ["N", 0.5006, 0.8351, 0.5862], ["N", 0.5009, 0.3323, 0.5883], ["N", 0.6663, 0.6649, 0.5869], ["N", 0.8377, 0.0016, 0.5878], ["N", 0.6669, 0.1638, 0.5882], ["N", 0.829, 0.496, 0.5882], ["N", 0.0006, 0.833, 0.5878], ["N", 0.997, 0.3314, 0.5874], ["Ga", 0.1648, 0.6654, 0.5458], ["Ga", 0.333, 0.9969, 0.5452], ["Ga", 0.1641, 0.1662, 0.5446], ["Ga", 0.3333, 0.4999, 0.5449], ["Ga", 0.5005, 0.834, 0.5451], ["Ga", 0.5027, 0.3354, 0.5452], ["Ga", 0.6675, 0.6668, 0.5455], ["Ga", 0.8346, 0.0011, 0.546], ["Ga", 0.6673, 0.1663, 0.5463], ["Ga", 0.833, 0.4999, 0.5463], ["Ga", 0.9999, 0.8334, 0.5462], ["Ga", 0.9987, 0.3333, 0.5458], ["N", 0.0, 0.5, 0.5317], ["N", 0.1667, 0.8333, 0.5317], ["N", 0.0, 0.0, 0.5317], ["N", 0.1667, 0.3333, 0.5317], ["N", 0.3333, 0.6667, 0.5317], ["N", 0.3333, 0.1667, 0.5317], ["N", 0.5, 0.5, 0.5317], ["N", 0.6667, 0.8333, 0.5317], ["N", 0.5, 0.0, 0.5317], ["N", 0.6667, 0.3333, 0.5317], ["N", 0.8333, 0.6667, 0.5317], ["N", 0.8333, 0.1667, 0.5317], ["Ga", 0.0, 0.5, 0.4898], ["Ga", 0.1667, 0.8333, 0.4898], ["Ga", 0.0, 0.0, 0.4898], ["Ga", 0.1667, 0.3333, 0.4898], ["Ga", 0.3333, 0.6667, 0.4898], ["Ga", 0.3333, 0.1667, 0.4898], ["Ga", 0.5, 0.5, 0.4898], ["Ga", 0.6667, 0.8333, 0.4898], ["Ga", 0.5, 0.0, 0.4898], ["Ga", 0.6667, 0.3333, 0.4898], ["Ga", 0.8333, 0.6667, 0.4898], ["Ga", 0.8333, 0.1667, 0.4898], ["N", 0.1667, 0.6667, 0.476], ["N", 0.3333, 1.0, 0.476], ["N", 0.1667, 0.1667, 0.476], ["N", 0.3333, 0.5, 0.476], ["N", 0.5, 0.8333, 0.476], ["N", 0.5, 0.3333, 0.476], ["N", 0.6667, 0.6667, 0.476], ["N", 0.8333, 1.0, 0.476], ["N", 0.6667, 0.1667, 0.476], ["N", 0.8333, 0.5, 0.476], ["N", 0.0, 0.8333, 0.476], ["N", 1.0, 0.3333, 0.476], ["Ga", 0.1667, 0.6667, 0.4341], ["Ga", 0.3333, 1.0, 0.4341], ["Ga", 0.1667, 0.1667, 0.4341], ["Ga", 0.3333, 0.5, 0.4341], ["Ga", 0.5, 0.8333, 0.4341], ["Ga", 0.5, 0.3333, 0.4341], ["Ga", 0.6667, 0.6667, 0.4341], ["Ga", 0.8333, 1.0, 0.4341], ["Ga", 0.6667, 0.1667, 0.4341], ["Ga", 0.8333, 0.5, 0.4341], ["Ga", 0.0, 0.8333, 0.4341], ["Ga", 1.0, 0.3333, 0.4341], ["N", 0.0, 0.5, 0.4204], ["N", 0.1667, 0.8333, 0.4204], ["N", 0.0, 0.0, 0.4204], ["N", 0.1667, 0.3333, 0.4204], ["N", 0.3333, 0.6667, 0.4204], ["N", 0.3333, 0.1667, 0.4204], ["N", 0.5, 0.5, 0.4204], ["N", 0.6667, 0.8333, 0.4204], ["N", 0.5, 0.0, 0.4204], ["N", 0.6667, 0.3333, 0.4204], ["N", 0.8333, 0.6667, 0.4204], ["N", 0.8333, 0.1667, 0.4204], ["Ga", 0.0, 0.5, 0.3785], ["Ga", 0.1667, 0.8333, 0.3785], ["Ga", 0.0, 0.0, 0.3785], ["Ga", 0.1667, 0.3333, 0.3785], ["Ga", 0.3333, 0.6667, 0.3785], ["Ga", 0.3333, 0.1667, 0.3785], ["Ga", 0.5, 0.5, 0.3785], ["Ga", 0.6667, 0.8333, 0.3785], ["Ga", 0.5, 0.0, 0.3785], ["Ga", 0.6667, 0.3333, 0.3785], ["Ga", 0.8333, 0.6667, 0.3785], ["Ga", 0.8333, 0.1667, 0.3785], ["N", 0.1667, 0.6667, 0.3648], ["N", 0.3333, 1.0, 0.3648], ["N", 0.1667, 0.1667, 0.3648], ["N", 0.3333, 0.5, 0.3648], ["N", 0.5, 0.8333, 0.3648], ["N", 0.5, 0.3333, 0.3648], ["N", 0.6667, 0.6667, 0.3648], ["N", 0.8333, 1.0, 0.3648], ["N", 0.6667, 0.1667, 0.3648], ["N", 0.8333, 0.5, 0.3648], ["N", 0.0, 0.8333, 0.3648], ["N", 1.0, 0.3333, 0.3648], ["H", 0.3333, 1.0, 0.3429], ["H", 0.1667, 0.1667, 0.3429], ["H", 0.3333, 0.5, 0.3429], ["H", 0.5, 0.8333, 0.3429], ["H", 0.6667, 0.6667, 0.3429], ["H", 0.6667, 0.1667, 0.3429], ["H", 0.8333, 0.5, 0.3429], ["H", 0.0, 0.8333, 0.3429], ["H", 1.0, 0.3333, 0.3429], ["Ga", 0.0043, 0.5036, 0.9979], ["Ga", 0.1662, 0.8335, 0.9983], ["Ga", 0.9992, 0.002, 1.0], ["Ga", 0.167, 0.3358, 0.0066], ["Ga", 0.3357, 0.6736, 0.9993], ["Ga", 0.3331, 0.1657, 0.0002], ["Ga", 0.5047, 0.5049, 0.001], ["Ga", 0.67, 0.8377, 0.0003], ["Ga", 0.5014, 0.0026, 0.9992], ["Ga", 0.6691, 0.3368, 0.0015], ["Ga", 0.8369, 0.6689, 0.9976], ["Ga", 0.8331, 0.1656, 0.0002], ["N", 0.1686, 0.67, 0.0136], ["N", 0.3333, 0.9994, 0.0133], ["N", 0.1674, 0.1682, 0.0139], ["N", 0.335, 0.5043, 0.0133], ["N", 0.5036, 0.8375, 0.0137], ["N", 0.4991, 0.3345, 0.0142], ["N", 0.6717, 0.6714, 0.0137], ["N", 0.8348, 0.0019, 0.0146], ["N", 0.6678, 0.1681, 0.014], ["N", 0.8381, 0.5041, 0.013], ["N", 0.0018, 0.8364, 0.0129], ["N", 0.9991, 0.334, 0.0137], ["Ga", 0.1668, 0.6675, 0.055], ["Ga", 0.3332, 0.9989, 0.0551], ["Ga", 0.1667, 0.1651, 0.0562], ["Ga", 0.3352, 0.5026, 0.056], ["Ga", 0.5009, 0.8345, 0.0553], ["Ga", 0.4998, 0.3332, 0.0557], ["Ga", 0.6687, 0.6682, 0.0553], ["Ga", 0.8332, 1.0, 0.0558], ["Ga", 0.6662, 0.1662, 0.0555], ["Ga", 0.8346, 0.5015, 0.0549], ["Ga", 0.0002, 0.833, 0.0548], ["Ga", 0.9979, 0.3336, 0.056], ["N", 0.0, 0.5, 0.0693], ["N", 0.1667, 0.8333, 0.0693], ["N", 0.0, 0.0, 0.0693], ["N", 0.1667, 0.3333, 0.0693], ["N", 0.3333, 0.6667, 0.0693], ["N", 0.3333, 0.1667, 0.0693], ["N", 0.5, 0.5, 0.0693], ["N", 0.6667, 0.8333, 0.0693], ["N", 0.5, 0.0, 0.0693], ["N", 0.6667, 0.3333, 0.0693], ["N", 0.8333, 0.6667, 0.0693], ["N", 0.8333, 0.1667, 0.0693], ["Ga", 0.0, 0.5, 0.1113], ["Ga", 0.1667, 0.8333, 0.1113], ["Ga", 0.0, 0.0, 0.1113], ["Ga", 0.1667, 0.3333, 0.1113], ["Ga", 0.3333, 0.6667, 0.1113], ["Ga", 0.3333, 0.1667, 0.1113], ["Ga", 0.5, 0.5, 0.1113], ["Ga", 0.6667, 0.8333, 0.1113], ["Ga", 0.5, 0.0, 0.1113], ["Ga", 0.6667, 0.3333, 0.1113], ["Ga", 0.8333, 0.6667, 0.1113], ["Ga", 0.8333, 0.1667, 0.1113], ["N", 0.1667, 0.6667, 0.125], ["N", 0.3333, 1.0, 0.125], ["N", 0.1667, 0.1667, 0.125], ["N", 0.3333, 0.5, 0.125], ["N", 0.5, 0.8333, 0.125], ["N", 0.5, 0.3333, 0.125], ["N", 0.6667, 0.6667, 0.125], ["N", 0.8333, 1.0, 0.125], ["N", 0.6667, 0.1667, 0.125], ["N", 0.8333, 0.5, 0.125], ["N", 0.0, 0.8333, 0.125], ["N", 1.0, 0.3333, 0.125], ["Ga", 0.1667, 0.6667, 0.1669], ["Ga", 0.3333, 1.0, 0.1669], ["Ga", 0.1667, 0.1667, 0.1669], ["Ga", 0.3333, 0.5, 0.1669], ["Ga", 0.5, 0.8333, 0.1669], ["Ga", 0.5, 0.3333, 0.1669], ["Ga", 0.6667, 0.6667, 0.1669], ["Ga", 0.8333, 1.0, 0.1669], ["Ga", 0.6667, 0.1667, 0.1669], ["Ga", 0.8333, 0.5, 0.1669], ["Ga", 0.0, 0.8333, 0.1669], ["Ga", 1.0, 0.3333, 0.1669], ["N", 0.0, 0.5, 0.1806], ["N", 0.1667, 0.8333, 0.1806], ["N", 0.0, 0.0, 0.1806], ["N", 0.1667, 0.3333, 0.1806], ["N", 0.3333, 0.6667, 0.1806], ["N", 0.3333, 0.1667, 0.1806], ["N", 0.5, 0.5, 0.1806], ["N", 0.6667, 0.8333, 0.1806], ["N", 0.5, 0.0, 0.1806], ["N", 0.6667, 0.3333, 0.1806], ["N", 0.8333, 0.6667, 0.1806], ["N", 0.8333, 0.1667, 0.1806], ["Ga", 0.0, 0.5, 0.2225], ["Ga", 0.1667, 0.8333, 0.2225], ["Ga", 0.0, 0.0, 0.2225], ["Ga", 0.1667, 0.3333, 0.2225], ["Ga", 0.3333, 0.6667, 0.2225], ["Ga", 0.3333, 0.1667, 0.2225], ["Ga", 0.5, 0.5, 0.2225], ["Ga", 0.6667, 0.8333, 0.2225], ["Ga", 0.5, 0.0, 0.2225], ["Ga", 0.6667, 0.3333, 0.2225], ["Ga", 0.8333, 0.6667, 0.2225], ["Ga", 0.8333, 0.1667, 0.2225], ["N", 0.1667, 0.6667, 0.2362], ["N", 0.3333, 1.0, 0.2362], ["N", 0.1667, 0.1667, 0.2362], ["N", 0.3333, 0.5, 0.2362], ["N", 0.5, 0.8333, 0.2362], ["N", 0.5, 0.3333, 0.2362], ["N", 0.6667, 0.6667, 0.2362], ["N", 0.8333, 1.0, 0.2362], ["N", 0.6667, 0.1667, 0.2362], ["N", 0.8333, 0.5, 0.2362], ["N", 0.0, 0.8333, 0.2362], ["N", 1.0, 0.3333, 0.2362], ["H", 0.3333, 1.0, 0.2581], ["H", 0.1667, 0.1667, 0.2581], ["H", 0.3333, 0.5, 0.2581], ["H", 0.5, 0.8333, 0.2581], ["H", 0.6667, 0.6667, 0.2581], ["H", 0.6667, 0.1667, 0.2581], ["H", 0.8333, 0.5, 0.2581], ["H", 0.0, 0.8333, 0.2581], ["H", 1.0, 0.3333, 0.2581], ["O", 0.1673, 0.3366, 0.6386], ["O", 0.4921, 0.9888, 0.6418], ["O", 0.7491, 0.5043, 0.8626], ["Sc", 0.7086, 0.1356, 0.7843], ["O", 0.7646, 0.3231, 0.9039], ["Sc", 0.183, 0.626, 0.9346], ["O", 0.8414, 0.6819, 0.9583], ["O", 0.2551, 0.3703, 0.8626], ["Sc", 0.5073, 0.8437, 0.9341], ["O", 0.9372, 0.2953, 0.6934], ["O", 0.6548, 0.3271, 0.9625], ["O", 0.5018, 0.8449, 0.6877], ["Sc", 0.4925, 0.3307, 0.9438], ["O", 0.8191, 0.1478, 0.9611], ["Sc", 0.1031, 0.9139, 0.6715], ["O", 0.5086, 0.9813, 0.8028], ["Sc", 0.6705, 0.6045, 0.8375], ["O", 0.3447, 0.8354, 0.9123], ["Sc", 0.3559, 0.5171, 0.7672], ["O", 0.4322, 0.4135, 0.7442], ["Sc", 0.9275, 0.9322, 0.7256], ["O", 0.3155, 0.9606, 0.8443], ["O", 0.0416, 0.6593, 0.9039], ["O", 0.6651, 0.1476, 0.6881], ["O", 0.0394, 0.0248, 0.6418], ["O", 0.3523, 0.6981, 0.9607], ["O", 0.2662, 0.8651, 0.7644], ["Sc", 0.2814, 0.2608, 0.8304], ["O", 0.4929, 0.5127, 0.6398], ["O", 0.5324, 0.4442, 0.9064], ["O", 0.1662, 0.4011, 0.7521], ["O", 0.9479, 0.4571, 0.6411], ["Ta", 0.4774, 0.1142, 0.8295], ["O", 0.6213, 0.535, 0.7973], ["Sc", 0.7889, 0.1253, 0.7216], ["Sc", 0.1014, 0.3368, 0.8887], ["Sc", 0.8937, 0.993, 0.8244], ["O", 0.8222, 0.2639, 0.7527], ["O", 0.5228, 0.5116, 0.9621], ["O", 0.0026, 0.8756, 0.7647], ["Sc", 0.0414, 0.1851, 0.6667], ["O", 0.1616, 0.8359, 0.9585], ["Sc", 0.7809, 0.1504, 0.8781], ["O", 0.1939, 0.1505, 0.7562], ["O", 0.8839, 0.6049, 0.762], ["O", 0.8298, 0.6741, 0.6408], ["Sc", 0.589, 0.7815, 0.7179], ["Sc", 0.4195, 0.5314, 0.8924], ["O", 0.3287, 0.1627, 0.9609], ["Sc", 0.1851, 0.0159, 0.7831], ["Ta", 0.8141, 0.3347, 0.6669], ["Sc", 0.1243, 0.4566, 0.713], ["O", 0.2116, 0.348, 0.6923], ["O", 0.045, 0.569, 0.7277], ["Sc", 0.6744, 0.1869, 0.9383], ["Sc", 0.0075, 0.8043, 0.9287], ["O", 0.5842, 0.617, 0.696], ["O", 0.4348, 0.265, 0.6939], ["Sc", 0.3249, 0.0015, 0.9341], ["Sc", 0.5396, 0.3464, 0.7795], ["O", 0.302, 0.9657, 0.685], ["Sc", 0.0624, 0.745, 0.7414], ["Sc", 0.2626, 0.2344, 0.7169], ["O", 0.5002, 0.605, 0.8522], ["Sc", 0.6688, 0.6709, 0.6565], ["Ta", 0.856, 0.0168, 0.9346], ["Sc", 0.8417, 0.4405, 0.7377], ["O", 0.6021, 0.9763, 0.7517], ["O", 0.4952, 0.1797, 0.9166], ["Ta", 0.424, 0.8442, 0.7716], ["O", 0.6788, 0.8466, 0.96], ["O", 0.4523, 0.2631, 0.8495], ["O", 0.6126, 0.1528, 0.8585], ["O", 0.4179, 0.7039, 0.7446], ["O", 0.7755, 0.9556, 0.6979], ["O", 0.8722, 0.1212, 0.7975], ["Sc", 0.3183, 0.5028, 0.6609], ["O", 0.0379, 0.5055, 0.9604], ["O", 0.0954, 0.0753, 0.6956], ["O", 0.3712, 0.1685, 0.8], ["O", 0.8372, 0.1632, 0.6434], ["O", 0.7385, 0.784, 0.7449], ["O", 0.6368, 0.3631, 0.7442], ["O", 0.9548, 0.3481, 0.8674], ["O", 0.5386, 0.704, 0.913], ["O", 0.6737, 0.8369, 0.6383], ["O", 0.1652, 0.817, 0.6416], ["O", 0.9999, 0.8076, 0.707], ["Sc", 0.9044, 0.4879, 0.8811], ["O", 0.3397, 0.6663, 0.637], ["Sc", 0.7996, 0.7127, 0.7772], ["Sc", 0.4813, 0.1274, 0.674], ["O", 0.6332, 0.2518, 0.8018], ["O", 0.8463, 0.8526, 0.9172], ["O", 0.5029, 0.0082, 0.9593], ["O", 0.2474, 0.6034, 0.6868], ["O", 0.9882, 0.0214, 0.9612], ["Sc", 0.671, 0.6768, 0.9379], ["Sc", 0.3188, 0.7913, 0.6665], ["Sc", 0.5891, 0.3165, 0.8827], ["O", 0.9429, 0.1099, 0.7404], ["O", 0.2861, 0.4055, 0.8046], ["O", 0.6488, 0.2903, 0.6428], ["O", 0.1726, 0.9396, 0.9051], ["O", 0.8268, 0.0306, 0.8579], ["O", 0.9662, 0.1606, 0.9091], ["Sc", 0.6589, 0.9766, 0.6634], ["O", 0.3777, 0.691, 0.7972], ["O", 0.7744, 0.4369, 0.6942], ["Sc", 0.32, 0.5741, 0.834], ["O", 0.8113, 0.7842, 0.8189], ["Sc", 0.576, 0.4394, 0.7125], ["Sc", 0.2299, 0.8135, 0.8775], ["Sc", 0.058, 0.2148, 0.7731], ["O", 0.2294, 0.6511, 0.8576], ["O", 0.2312, 0.4941, 0.9124], ["O", 0.1032, 0.0973, 0.813], ["O", 0.6877, 0.0231, 0.9151]]}, "definitions": "The barrier for holes is the channel's valence edge less the insulator's, and that for electrons is the insulator's conduction edge less the channel's. By our own rule, the glass's valence edge passes over one filled level for every 20 anions, which in oxides usually puts it 0.2 to 0.7 eV under the highest, and with nitrogen can put it further. Its conduction edge passes over up to as many empty levels that are spread over fewer than ten atoms.", "run_times": ["r²SCAN and HSE06 on the channel's crystal (4 atoms): 11 s on 16 vCPUs (Intel Xeon).", "melt, quench and vibrations of the glass with PET-MAD, 6 runs (104 atoms): 927 to 2,133 s each on 4 vCPUs (AMD EPYC, Intel Xeon).", "r²SCAN relaxation of the glass in the DFT code, 6 runs (104 atoms): 109 to 692 s each on 16 vCPUs (AMD EPYC, Intel Xeon).", "levels of the glass in the DFT code, once with HSE06 and twice with dielectric-dependent PBE0, 6 runs (104 atoms): 247 to 506 s each on 16 vCPUs (AMD EPYC, Intel Xeon).", "melt and quench of the insulator on the channel with PET-MAD, 10 runs (286 atoms): 874 to 1,644 s each on 16 vCPUs (AMD EPYC, Intel Xeon).", "r²SCAN relaxation of the stack in the DFT code, 10 runs (376 atoms): 306 to 692 s each on 16 vCPUs (AMD EPYC, Intel Xeon)."]}